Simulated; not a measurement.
{"formula": "Zr6CoGa2H10", "space_group": "P-62c", "property": "relaxed structure and formation energy", "method": {"name": "r²SCAN", "program": "dft", "known_error": "On magnetic metals in our tests, it missed measured formation enthalpies by 0.08 eV per atom and volumes by 2% on average. Its competing phases and elements may have used any of our builds. Put on one zero, their energies agreed within 0.13 meV per atom in nine of ten, but about one magnetic run in fifty ended in another state."}, "notes": ["A learned potential took the relaxation's first steps, and DFT finished it. No distortion of lower symmetry was looked for, except any that an order of spins or orbitals brings, so the crystal may be unstable against one.", "The hull is built from a list of measured and predicted phases of these elements, in the same method. Most of those were relaxed by a learned potential and then loosely by DFT, which in a few left the potential's cell as it was.", "In our tests the cohesive energies of 22 transition metals missed by 0.4 eV per atom on average, and a compound carries its elements' errors in proportion.", "The formation energy leaves out zero-point energy, which matters with so much hydrogen.", "A label such as Zr1 counts that element's sites, in the structure's order.", "Our list of phases has no other structure of this formula, so none was compared.", "The relaxed crystal is itself among the listed phases, one from the Materials Project.", "r²SCAN can give a metal moments that are too large, or that the real one lacks, and can choose the wrong order."], "caution": "Some of these results are doubtful; see the notes after them.", "structure": {"cell": {"a": 8.05, "c": 7.085}, "sites": [["Zr", "6g", 0.2649, 0, 0], ["Zr", "6h", 0.0481, 0.6263, 0.25], ["Co", "2b", 0, 0, 0.25], ["Ga", "4f", "1/3", "2/3", 0.5507], ["H", "2a", 0, 0, 0], ["H", "6g", 0.723, 0, 0], ["H", "6h", 0.113, 0.409, 0.25], ["H", "6h", 0.2396, 0.1203, 0.25]], "relaxed_in": "r²SCAN", "before_relaxation": {"source": "a calculated one from the Materials Cloud three-dimensional crystals database, as copied in the data set Massive Atomic Diversity", "space_group": "P-62c", "cell": {"a": 7.934, "c": 7.09}, "sites": [["Zr", "6g", 0.2617, 0, 0], ["Zr", "6h", 0.0453, 0.6235, 0.25], ["Co", "2b", 0, 0, 0.25], ["Ga", "4f", "1/3", "2/3", 0.5476], ["H", "2a", 0, 0, 0], ["H", "6g", 0.7216, 0, 0], ["H", "6h", 0.1142, 0.4074, 0.25], ["H", "6h", 0.2383, 0.1194, 0.25]]}}, "values": {"formation_energy_eV_per_atom": -0.513, "energy_above_hull_meV_per_atom": 95, "cohesive_energy_eV_per_atom": 4.09, "band_gap_eV": 0.0, "states_at_fermi_level_per_eV_per_atom": 0.16, "unenhanced_sommerfeld_coefficient_mJ_per_K2_per_mol_of_atoms": 0.38, "density_g_per_cm3": 6.31, "volume_Å3_per_atom": 10.46, "magnetic_order": "antiferromagnetic", "kind_of_order_is_decided_in_this_method": true, "net_moment_μB_per_formula_unit": 0.0, "dimensions_of_bonding": 3, "is_polar": false, "nearest_neighbours_Å": {"Co–H": 1.67, "Zr–H": 2.05, "Ga–Ga": 2.82}, "neighbours": {"Zr1": "7 H at 2.06 to 2.18 Å, 2 Co at 2.77 Å, 2 Ga at 3.02 Å and 8 Zr at 3.16 to 3.54 Å", "Zr2": "5 H (3 at 2.05, 1 at 2.06 and 1 at 2.11 Å), 4 Ga (2 at 3.03 and 2 at 3.12 Å), 8 Zr at 3.16 to 3.61 Å and 1 Co at 3.22 Å", "Co": "5 H (3 at 1.67 and 2 at 1.77 Å) and 9 Zr (6 at 2.77 and 3 at 3.22 Å) [CoH₅ trigonal bipyramid]", "Ga": "1 Ga at 2.82 Å and 9 Zr (3 at 3.02, 3 at 3.03 and 3 at 3.12 Å)", "H1": "2 Co at 1.77 Å (180° apart) and 3 Zr at 2.13 Å", "H2": "4 Zr (2 at 2.05 and 2 at 2.18 Å)", "H3": "4 Zr (1 at 2.05 and 3 at 2.06 Å)", "H4": "1 Co at 1.67 Å and 3 Zr (2 at 2.08 and 1 at 2.11 Å)"}, "shortest_distances_of_other_pairs_Å": {"Co–Co": 3.54}, "lowest_mixture_of_other_formulas": [{"formula": "ZrH2", "space_group": "I4/mmm", "share_of_atoms": 0.789, "formation_energy_eV_per_atom": -0.633, "structure_is_from": "the Materials Project"}, {"formula": "ZrCoGa2", "space_group": "I4mm", "share_of_atoms": 0.21, "formation_energy_eV_per_atom": -0.514, "structure_is_from": "the Materials Project"}], "energy_above_that_mixture_meV_per_atom": 95}, "notes_on_the_results": {"notes": ["The states at the Fermi level are averaged over about 0.1 eV. Its bands overlap so little that this average may be what gives it most of them, so they and the Sommerfeld coefficient are only rough.", "Through its 7 H, Zr1 shares edges with 8 Zr and 2 Co, and corners with 2 Zr. Through its 5 H, Zr2 shares edges with 4 Zr, and corners with 6 Zr (Zr–H–Zr 104 to 130°) and 1 Co. Through its 5 H, Co shares edges with 6 Zr, and corners with 3 Zr and 2 Co (Co–H–Co 180°). That count leaves out Ga.", "The formation energy is relative to ω-Zr (lower in r²SCAN than its usual form), ferromagnetic fcc Co (lower in r²SCAN than its usual form), α-Ga and H₂ molecules.", "It has no gap, as the valence and conduction bands overlap, by at least 0.12 eV.", "Its bands, in r²SCAN, touch or overlap only slightly, and that functional can close a real gap."]}, "run_times": {"relaxation_and_ground_state": ["The learned potential PET-OMat, first guess at the structure, which DFT may not use (38 atoms): 11 s on 4 vCPUs (AMD EPYC).", "r²SCAN single point (38 atoms, 36 k-points, spin-polarised): 43 s on 4 vCPUs (AMD EPYC).", "r²SCAN single point, 10 runs: from 11 s (38 atoms, 150 k-points, light settings) to 2.6 min (76 atoms, 108 k-points, spin-polarised, light settings) on 16 vCPUs (AMD EPYC), summing to 10 min.", "r²SCAN relaxation, 2 runs (38 atoms, 150 k-points, spin-polarised): 57 s (5 steps) and 73 s (7 steps) on 16 vCPUs (AMD EPYC).", "r²SCAN single point with band energies, 3 runs (38 atoms, 252 k-points, spin-polarised): from 61 s (bands at 35 k-points) to 92 s (bands at 84 k-points) on 16 vCPUs (AMD EPYC), summing to 4.0 min.", "Together these used 4.5 vCPU-hours."]}}